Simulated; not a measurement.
{"formula": "Ba2Cu3O4Cl2", "space_group": "I4/mmm", "property": "sound speeds, the Debye temperature, and rough estimates of the thermal conductivity", "method": {"name": "Christoffel's equation for sound, starting from the crystal as relaxed in PBEsol", "program": "dft", "run_in": "PBEsol", "by_quantity": ["Debye temperature, longitudinal speed of sound, transverse speed of sound: PBEsol, from the elastic constants"], "in_general": "The elastic constants, from strained cells in the ground state's own method, give the speeds and the Debye temperature. Cahill's model gives the conductivity of a glass, and Slack's formula a rough one for the crystal, with no scattering calculated and the anharmonicity guessed from Poisson's ratio. In our test on 51 measured crystals, with r²SCAN's elastic constants, Slack's was typically off by a factor of 2.6, either way. The ground state's own program gives the stresses. Our own scripts fit the elastic constants to them, and apply the published formulas.", "caveats": ["The ground state's runs didn't search the filling of the open d or f shell, so a state of lower energy, perhaps with a gap, may have been missed."]}, "values": {"longitudinal_sound_speed_of_a_polycrystal_in_km/s": 4.25, "shear_sound_speed_of_a_polycrystal_in_km/s": 2.21, "Debye_mean_of_the_sound_speeds_in_km/s": 2.31, "highest_sound_speed_in_any_direction_in_km/s": 5.94, "lowest_sound_speed_in_any_direction_in_km/s": 1.74, "acoustic_impedance_of_a_polycrystal_in_MRayl": 20.4, "Debye_temperature_from_the_elastic_constants_in_K": 258, "least_lattice_thermal_conductivity_at_300_K_by_Cahill's_model_in_W/(m_K)": 0.64, "lattice_thermal_conductivity_at_300_K_by_Slack's_formula_in_W/(m_K)": null}, "structure": {"cell": {"a": 5.467, "c": 13.934}, "sites": [["Ba", "4e", 0, 0, 0.3611], ["Cu", "2a", 0, 0, 0], ["Cu", "4c", 0, 0.5, 0], ["O", "8h", 0.2458, 0.2458, 0], ["Cl", "4d", 0, 0.5, 0.25]], "relaxed_in": "PBEsol", "starting_structure": "a measured one from the Crystallography Open Database"}, "notes_on_the_results": {"notes": ["Sound, from the elastic constants by the DFT code's PBEsol: in a polycrystal 4.25 km/s lengthwise and 2.21 in shear, from a bulk modulus of 55.4 GPa, a shear modulus of 23.3 GPa and a density of 4.79 g/cm³. Its acoustic impedance is 20.4 MRayl.", "The three waves' speeds in km/s are 5.94, 2.44 and 1.74 along a; 2.81, 1.74 and 1.74 along c. Over all directions they range from 1.74 to 5.94.", "Debye temperature: 258 K, from a mean speed of 2.31 km/s, which is over the single crystal's directions and weights the slowest waves most.", "Cahill's model gives 0.64 W/(m K) at 300 K for the conductivity that its lattice would have as a glass, which is roughly the least that it could have.", "In PBEsol it is a metal, whose electrons carry and scatter heat, so Slack's estimate is left out."]}, "run_times": {"this_calculation": ["PBEsol relaxation in a fixed cell for the elastic constants, 5 runs (11 atoms, 13×13×13 k-mesh, spin-polarised): from 1.8 min (4 steps) to 13 min (5 steps) on 16 vCPUs (AMD EPYC), summing to 28 min."]}}